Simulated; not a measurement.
{"formula": "MgNi4Zn5", "space_group": "P4/mmm", "property": "optical response and colour of a metal", "method": {"name": "r²SCAN", "program": "dft", "known_error": "In our tests on 21 metals, its reflectance near 633 nm missed the measured one by 4 percentage points in the median, but by 19 to 28 in copper, TiN and AuAl₂, and in an earlier test by 38 in VN."}, "notes": ["The spectrum is that of independent particles, without local fields or spin–orbit coupling. The free electrons' damping isn't calculated, but taken as 0.1 eV. The transitions between bands are smeared by 0.1 eV, and their lifetimes, which would smooth peaks and dips, are left out.", "A reflectance is a flat surface's at normal incidence, and the colour is that of its mirror reflection in daylight. They and ε are means over polarisations. The film is free-standing and has that mean ε, and the sunlight is AM1.5G. The sphere is far smaller than the wavelength, and a value for a range is a mean over photon energy.", "The lowest plasmon is taken as the first energy at which ε₁ rises through zero with an ε₂ under 2, or under 5 if that zero is sharp. The strongest peak of energy loss can lie far higher. Over 8 eV ε₁ often grazes zero, so the plasmon can be many eV wide, and another zero could have counted. Its energy hasn't been tested against measurement."], "values": {"unscreened_plasma_energy_of_free_electrons_eV": 5.08, "least_unscreened_plasma_energy_over_polarisations_eV": 4.22, "polarisation_of_plasmon_and_onset": "across c", "lowest_plasmon_eV": 13.67, "interband_onset_eV": null, "reflectance_percent": {"450 nm": 44, "550 nm": 55, "633 nm": 63, "650 nm": 64}, "permittivity_at_633_nm": {"ε1": -8.6, "ε2": 14}, "interband_ε2": {"0.5 eV": 62, "0.75 eV": 49, "1 eV": 36, "1.25 eV": 29, "1.5 eV": 20, "2 eV": 13, "3 eV": 11, "5 eV": 5.6}, "plasmonic_quality_−ε1/ε2_at_633_nm": 0.62, "colour_CIELAB": {"L*": 79, "a*": 2, "b*": 11, "C*": 12}, "sunlight_absorbed_by_an_opaque_piece_percent": 35, "daylight_through_a_10_nm_film_percent": 34, "width_of_hyperbolic_range_eV": 0.0, "absorption_of_a_small_sphere_in_water_um2_per_um3": {"400 to 700 nm": 21, "700 to 1350 nm": 4.7}, "mean_interband_ε2_from_800_to_2500_nm": 38}, "structure": {"cell": {"a": 2.917, "c": 14.788}, "sites": [["Mg", "1a", 0, 0, 0], ["Ni", "2g", 0, 0, 0.2211], ["Ni", "2g", 0, 0, 0.4074], ["Zn", "1d", 0.5, 0.5, 0.5], ["Zn", "2h", 0.5, 0.5, 0.1297], ["Zn", "2h", 0.5, 0.5, 0.3142]], "relaxed_in": "r²SCAN", "starting_structure": "a calculated one from the Alexandria database"}, "ground_state": {"method": "r²SCAN", "program": "dft", "energy_above_hull_meV_per_atom": 56, "magnetic_order": "none"}, "notes_on_the_results": {"notes": ["The free electrons' plasma energy is 5.08 eV (5.5 across c and 4.2 along c). The plasmon is given for light polarised across c, where the crystal conducts best. That polarisation's ε₁ first rises through zero at 2.77 eV, but with an ε₂ of 10 that is too damped to count as a plasmon. The lowest zero that is sharp, or has little loss, is the plasmon at 13.67 eV.", "Up to 8 eV, the mean ε₂ of the transitions between bands has a local peak of 16 at 3.5 eV. For light polarised across c, the ε₂ of the transitions between bands is already over 1 at 0.3 eV, the lowest energy that is looked at, so no onset is given. A clear window, in which it stays under 1 just above the plasmon, is looked for only where the plasmon lies under 5 eV.", "At 633 nm, depending on the polarisation, it reflects 61% across c and 67% along c, a contrast of 6 points.", "Between 0.5 and 5 eV, a small sphere of it in water absorbs with its most prominent peak at 2.52 eV, where its cross-section for each volume is 26 μm² per μm³ and ε is −1.8 + 9.9i. By 5 eV that cross-section has risen further, to 95. The sphere's plasmon needs ε₁ near −3.5 and a small ε₂.", "From 2.77 eV to 3.03 eV, ε₁ is negative for one polarisation and positive for another, and that is the widest of several such stretches. But to count as hyperbolic it has to be larger in size than ε₂ in both, and no such range is 0.05 eV wide. Within that stretch it comes nearest at 2.94 eV, where ε is 0.56 + 10i across c and −0.68 + 13i along c."]}, "run_times": {"this_property": ["r²SCAN single point with independent-particle optics (10 atoms, 484 k-points, 242-point k-mesh for the optics, 136 bands, k·p interpolation between the k-points): 1.9 min on 4 vCPUs (AMD EPYC)."]}}